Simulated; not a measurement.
{"formula": "VMo2Cr", "space_group": "F-43m", "property": "orbital make-up of the electronic states", "method": {"name": "r²SCAN, with Löwdin's projections of the states", "program": "our DFT code", "known_error": "In our tests on 61 crystals, our DFT code and VASP agreed within 0.05 eV on a centre and 1 point on a share nine times in ten, but another choice of orbitals often changes a share by 10 to 60% of itself, and typically moves a centre by 0.1 eV, or by 0.3 for an early metal's d and 0.7 for a metal's p."}, "notes": ["Our DFT code projects the states on free atoms' orbitals, made orthogonal by Löwdin's method, and our own script averages over energy, so counts and shares are approximate.", "A shell's centre is the mean energy of the middle 80% of its filled states, over all its element's atoms, and its marks are the means around their 10% and 90% points. Its count includes its share of the bonds, so a formally empty shell has one too.", "Energies are from the Fermi level, and states are counted down to −17 eV. A shell may have gaps between its marks, so its centre is a mean and needn't be a level. Weight in a distant band can pull a mark far out, and the centre too.", "Densities of states are of both spins, and are converged to about 5%, except beside narrow peaks and in dips. Those at the Fermi level are averaged over about 0.1 eV, so beside a steep edge they take in its tail.", "The rest of the states lies in shells that aren't named, such as most elements' outer s, or in no orbital, as between the atoms. Most metals' empty p shells aren't projected on, so their neighbours' counts and shares take in part of that weight.", "The remaining notes are on the crystal's structure and ground state.", "r²SCAN puts the magnetic metals Cr, Fe and Co too low in energy beside many of their compounds, so one that has been made can seem unstable, most of all where that element is among its competing phases.", "r²SCAN can give a metal moments that are too large, or that the real one lacks, and can choose the wrong order."], "structure": {"cell": {"a": 6.11}, "sites": [["V", "4a", 0, 0, 0], ["Mo", "4b", 0.5, 0.5, 0.5], ["Mo", "4c", 0.25, 0.25, 0.25], ["Cr", "4d", 0.75, 0.75, 0.75]], "relaxed_in": "r²SCAN", "starting_structure": "a calculated one from the Open Quantum Materials Database"}, "values": {"filled_shells": {"V 3d": {"electrons_per_atom": 3.8, "centre_eV": -1.63, "lower_mark_eV": -3.6, "upper_mark_eV": -0.4}, "Mo 4d": {"electrons_per_atom": 5.3, "centre_eV": -2.47, "lower_mark_eV": -4.2, "upper_mark_eV": -0.7}, "Cr 3d": {"electrons_per_atom": 5.1, "centre_eV": -1.79, "lower_mark_eV": -3.6, "upper_mark_eV": -0.4}}, "states_at_the_fermi_level_per_eV_per_atom": 0.52, "mean_states_per_eV_per_atom_in_ranges_from_the_fermi_level": {"−1.5 to 0 eV": 1.31, "−0.3 to 0 eV": 0.86, "0 to 0.3 eV": 0.41, "0 to 1.5 eV": 0.64}, "shares_at_the_fermi_level_percent": {"Mo 4d": 32, "Cr 3d": 27, "V 3d": 22, "the rest": 19}, "states_at_the_fermi_level_per_eV_per_atom_of_its_element": {"V 3d": 0.46, "Mo 4d": 0.33, "Cr 3d": 0.55}}, "ground_state": {"method": "r²SCAN", "program": "our DFT code", "energy_above_hull_meV_per_atom": 103, "magnetic_order": "ferrimagnetic"}, "notes_on_the_results": {"notes": ["Within 1.5 eV of the Fermi level the density of states, per eV and atom and averaged over about 0.1 eV, is highest (1.95) at the upper end of that range. Within 1.5 eV of the Fermi level it is lowest (0.36) at +0.35 eV."]}, "run_times": {"this_property": ["Our DFT code, r²SCAN single point with density of states (4 atoms, 10×10×10 k-mesh, 19×19×19 k-mesh for the density of states, spin-polarised): 72 s on 4 vCPUs (Intel Xeon)."]}}